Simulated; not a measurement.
{"formula": "MgAl2O4", "space_group": "Fd-3m", "property": "point defect", "of": {"defect": "Li on Mg's site"}, "method": {"name": "HSE06 supercell at one k-point, with the atoms relaxed from where r²SCAN left them after a search in PBEsol, and corrected for its size, with r²SCAN's changes of energy in a larger supercell of 182 atoms", "program": "VASP 6.6.1, with our DFT code for the band gap and the permittivities, and pydefect 0.10.1 for the correction", "known_error": "Only two deep acceptors' levels were checked, which were 0.06 and 0.13 eV deeper than measured; it binds localised holes less deeply than our study in r²SCAN, by up to 2 eV in the widest gaps; those tests had no larger supercell and no relaxation in the hybrid."}, "notes": ["Charges from +1 to −1 were calculated, in a supercell of 84 atoms whose images lie 9.9 Å apart. There, at one mean-value k-point, away from Γ, VASP relaxed nine defect structures with PBEsol, and then, with r²SCAN, the best at each charge that the defect held. A relaxation stops, often at its first step in the second functional, once it is predicted to gain under 4 meV more in the first or 8 meV in the second, and that gain is counted. One that runs out of steps may have up to 50 meV left. The size correction (after Kumagai and Oba) uses a static permittivity of 7.9.", "Only the nearest neighbours are listed, so longer bonds may be left out.", "The remaining notes are on the crystal's structure and ground state.", "The gap in r²SCAN is typically 20 to 30% too narrow, by our tests."], "caution": "Some of these results are doubtful; see the notes after them.", "structure": {"origin_choice": 2, "cell": {"a": 8.085}, "sites": [["Mg", "8a", 0.125, 0.125, 0.125], ["Al", "16d", 0.5, 0.5, 0.5], ["O", "32e", 0.2636, 0.2636, 0.2636]], "relaxed_in": "r²SCAN", "starting_structure": "a measured one from the Crystallography Open Database"}, "values": {"host_band_gap_eV": 7.18, "stable_charges": [0, -1], "further_charges_may_be_stable": true, "transition_levels": [{"charges": "0/-1", "above_valence_band_eV": 0.98, "below_conduction_band_eV": 6.19}], "capture_of_a_carrier": {"charge_before": 0, "captures": "electron", "zero_phonon_line_eV": 6.19, "relaxation_energy_eV": 1.49, "mean_phonon_energy_meV": 79, "huang_rhys_factor": 19.0, "classical_barrier_to_nonradiative_capture_eV": 3.71, "emission_peak_if_radiative_eV": 4.7, "emission_width_at_300_K_eV": 0.85}}, "ground_state": {"method": "r²SCAN", "program": "our DFT code", "energy_above_hull_meV_per_atom": 0, "magnetic_order": "none"}, "notes_on_the_results": {"notes": ["VASP then relaxed the perfect cell and four of the defect's structures in HSE06, on the same lattice. The perfect cell's atoms hardly moved. The valence-band top is the perfect cell's highest level, moved by r²SCAN's step from its k-point to the true top, and the gap of 7.2 eV is HSE06's by our DFT code.", "With r²SCAN, VASP also relaxed the states that are stable or nearly so in a larger supercell, of 182 atoms whose images lie 12.8 Å apart, and corrected them likewise. That changed their energies by 0.00 eV at 0 and 0.00 eV at −1. HSE06 wasn't run in that cell, and its energies at those charges are given the same changes.", "As the Fermi level rises through the gap, the defect's charge goes from 0 to −1. (0/−1) lies 0.98 eV above the valence-band top and 6.19 eV below the conduction-band bottom. No positive state was found to be stable in the gap (but no starting structure put a second hole into the first one's distortion).", "Counting from the valence-band top, the study from r²SCAN's energies, in the same gap, has (0/−1) at 1.87 eV. That study's energy at a charge of 0 isn't plain r²SCAN's, whose self-interaction tends to spread a carrier. The trapped hole's energy is taken from its orbital, as calculated in the same structure without that carrier.", "At a charge of −1, it has 4 O at 1.95 Å, where Mg had 4 O at 1.94 Å. At a charge of 0, with one unpaired electron and 67% of the atoms' spin on one O, it has 4 O at 1.88 to 2.23 Å, where Mg had 4 O at 1.94 Å.", "At a charge of +1 it can rearrange, but the best such structure that was found misses being stable by 0.02 eV where it comes nearest: it has 4 O at 1.80 to 1.85 Å, where Mg had 4 O at 1.94 Å, and lies 0.4 Å off the site, and 2 O atoms have moved 0.8 to 0.9 Å off their sites.", "The defect's own relaxation in HSE06 gained 0.03 eV at +1, 0.29 eV at 0 and 0.00 eV at −1. With self-interaction taken out, the study in r²SCAN traps a hole 1.87 eV from the valence-band top, at a charge of 0. Methods can differ by half an eV or more on such a carrier, even on one structure.", "At a charge of 0 the defect can capture an electron from the conduction-band bottom, which frees 6.19 eV. The atoms then move, by 1.4 amu^½ Å in mass-weighted distance, and give 1.49 eV to phonons, so the emission peaks at 4.70 eV. Of that relaxation, 0.45 eV is the correction for the cell's size, mostly for the ions' polarisation beyond it. The motion and its forces are only those within the cell. By the forces that set off that motion, the phonons' mean energy is 79 meV, and so the Huang–Rhys factor is 19. That makes the band 0.81 eV wide at half its height in the cold, and 0.85 eV at 300 K. The two states' parabolas cross 3.7 eV up, which is the classical barrier to capture without light. Any error in HSE06's gap passes into these energies. Stiff modes rule the phonons' mean energy, so the Huang–Rhys factor is a lower bound. In our one test, HSE06 put the emission of C in GaN 0.6 eV too low.", "HSE06 often makes so wide a gap too narrow, by a few tenths of an eV or, in the widest, by over 2 eV, so levels may lie further from one edge or both than is given, and one just inside the true gap may be missed."]}, "run_times": {"this_property": ["Our DFT code, r²SCAN single point (14 atoms, 4×4×4 k-mesh): 5 s on 4 vCPUs (AMD EPYC).", "Our DFT code, HSE06 single point with band energies (14 atoms, 4×4×4 k-mesh, bands at 1 k-point): 14 s on 16 vCPUs (AMD EPYC).", "Our DFT code, r²SCAN single point with band energies (14 atoms, 5×5×5 k-mesh, bands at 4 k-points): 4 s on 4 vCPUs (AMD EPYC).", "Our DFT code, r²SCAN DFPT Γ-point phonons, permittivity and Born charges with their ground state (14 atoms, 4×4×4 k-mesh, 4×4×4 k-mesh for the density and further k-points of its own for the field's response): 30 s on 4 vCPUs (AMD EPYC).", "pydefect, finite-size charge corrections, 16 runs: 2 to 5 s each on 4 vCPUs (AMD EPYC), summing to 45 s.", "Its runs, timed or not, include those on the perfect crystal, and the semilocal search for the defect's structures."]}}